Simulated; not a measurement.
{"fragment": "BF2", "formula": "BF2", "covered_by": "B*, 26 in the cell, or 23.4 a nm²", "face": "Mo(321)", "about": "Part of a network of reactions for the thermal atomic layer deposition of Mo on itself. The slab was cut from the crystal at rev-vdW-DF2's lattice (a = 3.149 Å), and is 8.2 Å thick, with its lowest 45% of atoms held. It has narrow (110) terraces, between close-packed steps. In rev-vdW-DF2's tests of this slab with Cl, CO and an adatom, a finer k-mesh than the energies' moved an energy of adsorption by up to 0.02 eV (0.9%), a wider cell (where the site was the same) by 0.010 eV (0.5%), and more held layers by 0.007 eV (0.4%), where the percentages are of those energies' mean size.", "method": "Plane-wave PAW DFT in our DFT code. rev-vdW-DF2 made the structures and vibrations, from starts that learned potentials proposed, and r²SCAN+rVV10, optB88-vdW and RPBE are single points on those structures. optB88-vdW is close kin to rev-vdW-DF2, so their agreement shows little. RPBE has no dispersion, so it binds large fragments too weakly, to the slab and to each other. A star marks what is adsorbed. Energies are electronic, with no zero-point energy unless they say so. PET-MAD ran with D3 dispersion. The slab is Mo66, with its lowest 30 atoms held, in a cell of 1.11 nm² by 25 Å, with a dipole correction. Its k-mesh is 2×2 shifted for structures and 3×3 for energies, which are extrapolated from a Gaussian smearing of 0.2 eV. Each energy had a search for lower electronic states. rev-vdW-DF2's also tested for a magnet, and the other methods have spin only where it found one. In a bond or a structure the slab's atoms are marked (s) and the layer's (l), and z is from the slab's highest atom under the layer alone. Atoms count as bonded within 1.22 times the sum of their covalent radii plus 0.1 Å, and hollows of different stacking aren't told apart. Wavenumbers are with the slab held still, so by the reduced mass the stretch of a bond to one of its atoms is too low, by up to about half where that atom is much the lighter. The layer is held still too, so the stretch of a heavy atom's bond to one of its light atoms can be several times too low. The layer serves as the surface. Its atoms stay near their places in the lowest arrangement found in which all touch the slab, and none of the slab's moves by over about 1.8 Å. Each energy is taken against that layer alone. Whatever the equation names is added to the whole layer. Whether such a layer would form, or last at a process's temperature, isn't tested here.", "the_layer_alone_in_rev-vdW-DF2": {"copies_by_their_bonds": {"B to 3 Mo": 17, "B to 4 Mo": 5, "B to 5 Mo": 3, "B to 2 Mo": 1}, "contacts_of_bonding_length_between_copies": {"B–B": 41}, "it_rebuilds_the_face": "It moves atoms of the slab by up to about 1.4 Å."}, "known_errors": ["Against 9 binding energies of H, O and small molecules on Ru, Rh and Ir, derived from measurements, the mean absolute error was 0.33 eV (29% of the mean size) in rev-vdW-DF2, 0.49 (43%) in r²SCAN+rVV10, 0.33 (29%) in optB88-vdW and 0.29 (25%) in RPBE. In rev-vdW-DF2, all of them were too strong. RPBE's error is mostly that of NH₃ and two alkanes, which it binds too weakly or not at all. In rev-vdW-DF2, 7 differences between them of over 0.2 eV (0.61 on average) were 25% off, and 100% had the right sign. So rev-vdW-DF2 missed our pass mark (0.2 eV and 25%, with differences under 50% off and 85% right in sign). Trends between faces are barely tested. No measured case had a halogen, a precursor or a large ligand, or was on Mo or a compound.", "That check is of clean faces. Among spectators only two values were checked, water's binding among O on Ru and CO's barrier to burning among O on Rh (with 0.44 of a layer, against the measured 0.5), and the mean absolute error was 0.18 eV (20% of the mean size) in rev-vdW-DF2, 0.33 (37%) in r²SCAN+rVV10, 0.18 (21%) in optB88-vdW and 0.27 (30%) in RPBE. These are too few for a pass.", "A lower arrangement may exist. A fragment that is no step's reactant has seldom had such a start.", "Of 161 random states and tops on covered faces, a search twice as long from another seed found one lower by over 0.1 eV for 29 (18%), by 1.12 eV at most, and only a higher one for 25. It found one for 1 of the 2 that had none.", "In 14 random cases with no spin in the narrower cells, VASP's r²SCAN+rVV10 gave the saddles' heights over their two ends within 0.008 eV of this program's on average (1.0% of their mean size), and 0.04 eV at worst."], "search": "The learned potential PET-MAD relaxed 112 starts, and then 64 changes to the lowest. Another learned potential relaxed the lowest again, with more starts. DFT relaxed 5 of the proposed structures.", "reaction": "2 HF(g) + BH3(g) → BF2* + 2.5 H2(g)", "its_energy_eV": {"covered": {"rev-vdW-DF2": -3.73, "r²SCAN+rVV10": -3.86, "optB88-vdW": -3.75, "RPBE": -3.15, "range": "0.71 eV, 20% of their mean size (0.13 eV without RPBE)", "signs": "agree"}, "clean": {"rev-vdW-DF2": -3.55, "r²SCAN+rVV10": -3.76, "optB88-vdW": -3.57, "RPBE": -2.77}}, "rise_from_the_clean_face_eV": {"rev-vdW-DF2": -0.18, "r²SCAN+rVV10": -0.1, "optB88-vdW": -0.18, "RPBE": -0.39, "range": "0.29 eV, 136% of their mean size (0.08 eV without RPBE)", "signs": "agree"}, "in_rev-vdW-DF2": {"bonded": "B to 2 B", "bonded_on_the_clean_face": "B to 3 Mo; F to 1 Mo", "bonds_to_the_slab_Å": {"B2–B(l)": [1.74, 2.11]}, "own_bonds_Å": {"F1–B2": 1.33, "B2–F3": 1.33}, "bader_charge_e": -0.01, "bader_charges_e": {"F1": -0.82, "B2": 1.64, "F3": -0.83}, "work_function_eV": {"the_layer_alone": 5.29, "with_it": 5.59}, "structure_Å": "F1 0.00 0.00 3.55; B2 -0.34 -1.01 2.75; F3 -0.92 -2.07 3.31; B(l) -1.31 -0.42 0.97; B(l) 0.28 -1.03 1.13"}, "run_times": ["a search for a fragment's layers with the learned potential PET-MAD (92 atoms): 2,033 s on 16 vCPUs (AMD EPYC).", "anneals by molecular dynamics, and relaxations with a learned potential, and not DFT (92 atoms): 114 s on one shared H100.", "relaxations with a learned potential, and not DFT, 2 runs (92 to 95 atoms): 2 to 24 s each on one shared H100.", "rev-vdW-DF2 relaxation of a slab in our DFT code, 9 runs (92 to 95 atoms): 83 to 346 s each on 16 vCPUs (AMD EPYC, Intel Xeon).", "rev-vdW-DF2 single point on a slab in our DFT code, with a search for lower electronic states, 5 runs (92 to 95 atoms): 32 to 615 s each on 16 vCPUs (AMD EPYC).", "a search for a fragment's poses with the learned potential PET-MAD (95 atoms): 676 s on 16 vCPUs (AMD EPYC).", "r²SCAN+rVV10 single point on a slab in our DFT code, with a search for lower electronic states, 2 runs (92 to 95 atoms): 283 to 341 s each on 16 vCPUs (Intel Xeon).", "optB88-vdW single point on a slab in our DFT code, with a search for lower electronic states, 2 runs (92 to 95 atoms): 65 to 284 s each on 16 vCPUs (AMD EPYC, Intel Xeon).", "RPBE single point on a slab in our DFT code, with a search for lower electronic states, 2 runs (92 to 95 atoms): 66 to 220 s each on 16 vCPUs (AMD EPYC, Intel Xeon).", "rev-vdW-DF2 force constants of an adsorbate by finite differences in our DFT code (95 atoms): 310 s on 16 vCPUs (AMD EPYC)."]}